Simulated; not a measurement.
{"fragment": "SiF4", "formula": "SiF4", "face": "Ir(100)", "about": "Part of a network of reactions for the thermal atomic layer deposition of Ir on itself. The slab was cut from the crystal at rev-vdW-DF2's lattice (a = 3.859 Å), and is 7.7 Å thick, with its lowest 60% of atoms held. In rev-vdW-DF2 its surface energy is 22% above that of the lowest face that was tried, (111). In rev-vdW-DF2's tests of this slab with Cl, CO and an adatom, a finer k-mesh than the energies' moved an energy of adsorption by up to 0.009 eV (0.5%), a wider cell (where the site was the same) by 0.02 eV (0.9%), and more held layers by 0.06 eV (3.3%), where the percentages are of those energies' mean size. This face is as it was cut. A real clean Ir(100) takes on a denser, nearly hexagonal top layer, which many adsorbates undo, and which wasn't calculated.", "method": "Plane-wave PAW DFT. rev-vdW-DF2 made the structures and vibrations, from starts that learned potentials proposed, and r²SCAN+rVV10, optB88-vdW and RPBE are single points on those structures. optB88-vdW is close kin to rev-vdW-DF2, so their agreement shows little, and RPBE has no dispersion, so it binds large fragments too weakly. A star marks what is adsorbed. Each fragment is alone in its cell on a clean face, where a film that grows is crowded and rough. Energies are electronic, with no zero-point energy unless they say so. The slab is Ir80, with its lowest 48 atoms held, in a cell of 1.19 nm² by 27.5 Å, with a dipole correction. Its k-mesh is 2×2 shifted for structures and 3×3 shifted for energies, which are extrapolated from a Gaussian smearing of 0.2 eV. Each energy had a search for lower electronic states. rev-vdW-DF2's also tested for a magnet, and the other methods have spin only where it found one. Free molecules and solids were relaxed in rev-vdW-DF2 too, in cells and meshes of their own, and each method has one cutoff for them and the slab. Atoms count as bonded within 1.22 times the sum of their covalent radii plus 0.1 Å, and hollows of different stacking aren't told apart. Wavenumbers are with the slab held still, so by the reduced mass the stretch of a bond to one of its atoms is too low, by up to about half where that atom is much the lighter.", "search": "The learned potential PET-MAD relaxed 112 starts, which were made by bringing the free molecule down onto the face, so a form that lies behind a barrier isn't among them. It then tried 96 changes to the lowest. Another learned potential relaxed 144 more starts. DFT relaxed 5 of the proposed structures.", "known_errors": ["Against 9 binding energies of H, O and small molecules on Ru, Rh and Ir, derived from measurements, the mean absolute error was 0.33 eV (29% of the mean size) in rev-vdW-DF2, 0.49 (43%) in r²SCAN+rVV10, 0.33 (29%) in optB88-vdW and 0.29 (25%) in RPBE. In rev-vdW-DF2, all of them were too strong. RPBE's error is mostly that of NH₃ and two alkanes, which it binds too weakly or not at all. In rev-vdW-DF2, 7 differences between them of over 0.2 eV (0.61 on average) were 25% off, and 100% had the right sign. So rev-vdW-DF2 missed our pass mark (0.2 eV and 25%, with differences under 50% off and 85% right in sign). Trends between faces are barely tested. No measured case had a halogen, a precursor or a large ligand, or was on Mo or a compound.", "A random 75 early fragments were searched again, about three times as hard and from another seed. In rev-vdW-DF2 that found a state over 0.1 eV lower (3% of a mean formation energy) in 6 of them, by at most 0.8 eV. The larger ones among them had had about 50 to 65 starts on PET-MAD, where later ones have 112."], "adsorption_energy_eV": {"reaction": "SiF4(g) → SiF4*", "rev-vdW-DF2": -0.21, "r²SCAN+rVV10": -0.32, "optB88-vdW": -0.29, "RPBE": 0.11, "range": "0.43 eV, 185% of their mean size (0.11 eV without RPBE)", "signs": "differ, but only by RPBE's"}, "formation_energy_eV": {"reaction": "4 HF(g) + SiH4(g) → SiF4* + 4 H2(g)", "rev-vdW-DF2": -5.36, "r²SCAN+rVV10": -5.85, "optB88-vdW": -5.65, "RPBE": -4.53, "range": "1.32 eV, 25% of their mean size (0.49 eV without RPBE)", "signs": "agree"}, "desorption": {"about": "Whole, by detailed balance with an ideal gas, assuming that every collision sticks with no barrier, on 15 sites a nm². It may react sooner. The adsorbate's atoms vibrate harmonically on a rigid slab, with imaginary modes and those under 50 cm⁻¹ raised to that, which understates the entropy of what is loosely bound.", "°C": [200, 300, 400], "rev-vdW-DF2_zero_point_change_on_adsorbing_eV": 0.02, "free_energy_of_adsorption_at_10_Pa_eV": {"rev-vdW-DF2": [0.87, 1.07, 1.28], "r²SCAN+rVV10": [0.75, 0.96, 1.17], "optB88-vdW": [0.78, 0.99, 1.2]}, "log10_rate_constant_per_s": {"rev-vdW-DF2": [13.1, 13.3, 13.4], "r²SCAN+rVV10": [11.9, 12.3, 12.6], "optB88-vdW": [12.3, 12.6, 12.8], "range": [1.2, 1.0, 0.8]}, "unbound_at_this_structure_or_too_weakly_bound_for_a_rate_in": ["RPBE"]}, "in_rev-vdW-DF2": {"bonded": "no bond to the slab", "bonds_to_the_slab_Å": "none, and the nearest contact is 3.38 Å", "own_bonds_Å": {"F1–Si2": 1.57, "Si2–F3": 1.57, "Si2–F4": 1.57, "Si2–F5": 1.57}, "bader_charge_e": -0.05, "bader_charges_e": {"F1": -0.84, "Si2": 3.31, "F3": -0.84, "F4": -0.83, "F5": -0.84}, "work_function_eV": {"clean": 5.81, "with_it": 5.76}, "largest_move_of_a_slab_atom_Å": 0.0, "wavenumbers_cm-1": "6 9 17 36 37 37 249 249 359 365 365 752 971 973 983", "structure_Å": "F1 0.00 0.00 3.37; Si2 1.13 0.96 3.90; F3 0.86 2.43 3.39; F4 1.12 0.95 5.48; F5 2.53 0.47 3.39"}, "run_times": ["a search for a fragment's poses with the learned potential PET-MAD (85 atoms): 321 s on 16 vCPUs (AMD EPYC).", "relaxations with a learned potential, and not DFT (85 atoms): 4 s on one shared H100.", "rev-vdW-DF2 relaxation of a slab, 6 runs (80 to 85 atoms): 58 to 577 s each on 16 vCPUs (AMD EPYC, Intel Xeon).", "rev-vdW-DF2 single point on a slab, with a search for lower electronic states, 3 runs (80 to 85 atoms): 70 to 1,052 s each on 16 vCPUs (AMD EPYC, Intel Xeon).", "r²SCAN+rVV10 single point on a slab, with a search for lower electronic states, 2 runs (80 to 85 atoms): 231 to 261 s each on 16 vCPUs (AMD EPYC).", "optB88-vdW single point on a slab, with a search for lower electronic states, 2 runs (80 to 85 atoms): 65 to 220 s each on 16 vCPUs (AMD EPYC, Intel Xeon).", "RPBE single point on a slab, with a search for lower electronic states, 2 runs (80 to 85 atoms): 49 to 62 s each on 16 vCPUs (AMD EPYC).", "rev-vdW-DF2 force constants of an adsorbate by finite differences in the DFT code (85 atoms): 1,286 s on 16 vCPUs (Intel Xeon)."]}